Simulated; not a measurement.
{"material": "amorphous Si₇₂Ca₂₈ oxynitride with 17% N", "nominal_atomic_percent": {"Ca": 10.83, "N": 10.42, "O": 50.89, "Si": 27.85}, "how_its_cells_were_made": "The learned potential PET-MAD-S 1.6 cooled 6 melts of about 97 atoms (starting temperature 3900 to 4300 K) at 86 to 94 K/ps, with its pressure corrected to DFT's, to 45% of their starting temperature, and then to 300 K in a few ps. VASP, in r²SCAN+rVV10 without spin, then relaxed each glass's atoms and volume at 0 K. Springs kept the hot anions from pairing. So fast a quench leaves more disorder than a real glass has, and the composition may really crystallise or unmix.", "cell": "Number 6 of 6. One cell's values scatter about the glass's.", "atoms_in_the_cell": {"Ca": 10, "N": 10, "O": 49, "Si": 27}, "structure": {"method": "A learned potential's quench, last relaxed in r²SCAN+rVV10 by our DFT code.", "cubic_cell_side_angstrom": 11.05, "positions_angstrom": {"Ca": [[4.89, 5.12, 7.61], [2.24, 2.01, 6.89], [8.07, 3.93, 9.56], [6.11, 8.13, 5.24], [3.95, 0.26, 4.28], [10.65, 4.31, 4.05], [8.87, 6.51, 7.32], [3.14, 6.87, 9.91], [10.33, 0.99, 4.59], [7.65, 2.48, 2.9]], "N": [[3.06, 9.66, 8.17], [1.37, 8.44, 6.47], [6.9, 0.63, 8.88], [9.63, 10.91, 1.46], [10.33, 6.75, 4.99], [4.51, 7.09, 3.36], [9.95, 5.11, 10.81], [7.92, 6.41, 9.56], [0.68, 9.0, 1.43], [2.3, 0.33, 9.83]], "O": [[5.21, 6.47, 9.59], [8.83, 1.82, 0.39], [10.46, 9.98, 5.62], [9.49, 8.69, 3.1], [0.56, 10.68, 7.84], [1.78, 0.11, 5.59], [5.83, 1.48, 3.72], [8.05, 6.45, 1.25], [7.78, 6.87, 3.83], [10.0, 2.82, 5.7], [4.37, 1.11, 8.06], [2.6, 2.88, 2.83], [4.08, 4.56, 4.19], [6.51, 6.95, 7.34], [9.04, 4.4, 7.63], [0.55, 1.5, 0.49], [9.81, 7.89, 11.02], [1.06, 8.8, 9.83], [8.37, 8.57, 5.51], [1.29, 4.25, 0.92], [1.15, 6.71, 0.24], [2.54, 0.06, 1.53], [8.18, 0.81, 4.41], [0.43, 3.34, 7.81], [1.95, 6.87, 4.51], [3.77, 4.89, 1.58], [6.56, 8.85, 9.24], [2.81, 9.22, 3.32], [5.89, 10.34, 5.11], [3.59, 2.19, 5.22], [4.83, 10.56, 10.17], [3.05, 2.43, 0.36], [8.56, 10.74, 7.07], [7.17, 10.53, 0.23], [8.62, 4.51, 3.04], [9.76, 8.44, 7.76], [0.84, 5.84, 6.91], [2.9, 4.1, 7.62], [1.55, 3.78, 5.02], [6.17, 5.09, 2.59], [3.34, 6.96, 7.7], [6.07, 3.23, 8.39], [1.4, 5.15, 9.44], [10.22, 2.3, 2.71], [3.83, 8.48, 5.58], [0.48, 10.56, 3.2], [9.26, 10.88, 9.72], [9.26, 1.97, 8.21], [6.45, 1.56, 6.35]], "Si": [[1.76, 9.94, 2.33], [8.55, 0.54, 8.42], [1.54, 10.08, 8.97], [6.65, 0.72, 4.91], [7.68, 5.71, 2.64], [0.89, 10.05, 6.31], [3.78, 10.98, 9.02], [9.93, 3.16, 7.24], [0.79, 6.97, 5.71], [0.53, 5.2, 10.86], [6.53, 7.18, 8.99], [8.91, 6.46, 10.89], [4.61, 5.48, 2.94], [2.95, 3.39, 4.38], [10.22, 1.52, 1.35], [6.4, 10.33, 9.84], [2.11, 1.1, 0.29], [9.13, 7.67, 4.32], [2.99, 8.34, 7.02], [9.28, 9.39, 6.62], [1.44, 4.66, 7.86], [8.63, 0.14, 0.14], [10.41, 9.69, 2.29], [5.95, 1.72, 7.87], [0.34, 8.1, 0.06], [3.25, 7.8, 4.14], [2.71, 3.66, 1.42]]}}, "density": {"method": "The volume that VASP's r²SCAN+rVV10 gave after the learned potential's quench.", "known_error": "It was 4% from the measured density (root mean square) in 45 oxide glasses and dense films.", "g_per_cm3": 2.56}, "thermal_conductivity": {"method": "Calculated by the harmonic theory of Allen and Feldman, in r²SCAN+rVV10 without spin, by our plane-wave PAW DFT code. That relaxed the cell's atoms again at its volume, to 0.003 eV/Å, and found its force constants by perturbation theory, at 500 eV and Γ. They were interpolated to 4×4×4 wavevectors, with the long-ranged forces of the Born charges. A mode's diffusivity sums its couplings to the others by the heat flux, and we gave that sum's delta function a Gaussian's standard deviation of 1.5 meV, which is four spacings of the lower half of the modes. The modes have Bose–Einstein statistics, and the structure is frozen at every temperature. Anharmonicity, the long free paths of sound waves, any electrons' heat and a film's interfaces are left out.", "known_error": "It usually reads low, and it failed its check on films. For about 55 bulk oxide glasses at room temperature, it gave a median 0.8 of the measured value, and 0.65 to 1.1 for eight in ten. About a quarter of those were measured as diffusivities, which we multiplied by our own heat capacities. For 19 oxide and nitride films the median was 0.8 too, but that range was 0.5 to 1.6, and it predicted the changes between one laboratory's films no better than assuming none. In–Zn and In–Ga–Zn oxides read 0.45 to 0.75, and no oxide of Hf or Zr could be checked. Other temperatures are nearly unchecked, and the cold values can be much lower still, as Si₃N₄'s was at 100 K.", "at_300_k_w_per_m_k": 0.889, "along_x_y_and_z_at_300_k_w_per_m_k": [0.972, 0.866, 0.828], "by_temperature_w_per_m_k": {"100 K": 0.449, "150 K": 0.623, "200 K": 0.742, "250 K": 0.827, "300 K": 0.889, "400 K": 0.973, "500 K": 1.02, "600 K": 1.06}}, "dielectric_response": {"method": "Perturbation theory in r²SCAN+rVV10 by our DFT code, on a shifted 2×2×2 mesh, with the ions' part from the harmonic modes at Γ. One soft mode can dominate that part in a cell.", "known_error": "These weren't themselves checked against measurements. In 356 oxide cells both constants were a median 2% above those of a method in VASP, whose static constant erred by about 25% against measured oxides. That one was 1.6 to 1.8 times too high for five of nine films with much La or Zr, and only 0.4 to 0.6 of the four highest measured constants, those of Nb₂O₅, SrTa₂O₆, LaLuO₃ and a bismuth borate.", "electronic_dielectric_constant": 2.62, "static_dielectric_constant": 6.76, "mean_born_charges_e": {"Ca": 2.34, "N": -2.07, "O": -1.77, "Si": 3.12}}, "run_times": ["r²SCAN+rVV10 relaxation, perturbation theory with a field and Allen–Feldman sums in our DFT code (96 atoms): 394 s on 16 vCPUs (AMD EPYC)."]}